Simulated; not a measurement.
{"reaction": "Sn(tBu)(NMe2)3 + H2O → Sn(NMe2)3(OH) + isobutane", "what": "Exchange of tBu in (tert-butyl)tris(dimethylamido)tin with H2O, in the gas", "ligands": {"tBu": "tert-butyl", "NMe2": "dimethylamido", "OH": "hydroxo"}, "about": "Each species is calculated as one uncharged molecule in vacuum, in its lowest form found, whatever its form in a real solid, liquid or vapour. Molecules are chosen to fill series, and some have never been made.", "series": ["Exchange of X in Sn(NMe2)3X with H2O, in the gas", "Exchange of tBu in Sn(tBu)(NMe2)3 with a co-reactant, in the gas"], "method": {"program": "The DFT code, in Gaussian basis sets, with all electrons and scalar relativity (X2C).", "structures": "Shapes, conformers and spins were searched with the learned potential OrbMol-v2. The lowest few of each spin were then relaxed in PBE0-D3(BJ), which also gave the harmonic vibrations. That used x2c-TZVPPall on C and H, and the energies' basis on other atoms.", "energies": "Single points on those structures, each with a search for lower electronic states, in x2c-TZVPPall (quadruple zeta from K on) with added diffuse functions, and with no counterpoise correction. Open shells are unrestricted, and so is a singlet where that lowers it. Each species has the spin that is lowest in ωB97M-V, which is the main method. ωB97M(2) is a double hybrid.", "CCSD(T)": "On restricted Hartree–Fock orbitals, in x2c-TZVPPall, plus MP2's change on going to x2c-QZVPPall with added diffuse functions. Hf to Hg instead have cc-pwCVTZ-PP and cc-pwCVQZ-PP, with core potentials. The valence is correlated, with any shells just under it, and the rest is frozen. It isn't extrapolated to a complete basis.", "thermal_terms": "An ideal gas at 1 bar, of rigid rotors with PBE0-D3(BJ)'s unscaled harmonic vibrations. The entropy of modes under about 100 cm⁻¹ is damped by Grimme's formula. Only one conformer counts, so entropies and free energies of floppy molecules are rough. All the methods share these terms, and the spin–orbit shift.", "charges_and_bond_orders": "Intrinsic charges and spin populations come from the DFT code's own form of intrinsic atomic orbitals, and bond orders are Wiberg–Mayer indices in similar orbitals.", "spin_orbit_coupling": "Its shift is that of self-consistent two-component PBE0, in a triple-zeta basis with spin–orbit core potentials on heavy atoms. A light degenerate radical has its first-order lowering instead, and a free F, Cl or Br atom has its hydride's shift plus that lowering (an atom's from the DFT code's built-in PBE atom)."}, "check_against_measurements": "This reaction counts as unchecked, as the check had too few cases like it. On 30 measured exchange enthalpies (nearly all the mean, per ligand, of replacing all of a centre's halides, methyls or hydrides with HF or water), ωB97M-V is off by a mean of 5 kJ/mol (11%), and passes the marks that were set beforehand.", "check_of_the_search": "Of 139 random reactions that were searched again, with 2.5 times the effort and other random starts, 0 of 263 species and 2 of 32 saddles came out over 4 kJ/mol lower. The largest fall in a barrier was 41 kJ/mol (13%). The reaction enthalpies moved by a mean of 0.1 kJ/mol (0.04%). That leaves out 1 whose repeat hadn't ended.", "products_less_reactants": {"enthalpy_at_298_K_kJ_per_mol": {"ωB97M-V": -49.6, "PBE0-D3(BJ)": -45.9, "r²SCAN-D4": -58.2, "ωB97M(2)": -52.3, "CCSD(T)": -46.5}, "agreement": "The 5 values agree on its sign. They span 12 kJ/mol, or 25% of ωB97M-V's.", "its_parts_kJ_per_mol": {"ωB97M-V electronic energy": -52.6, "spin–orbit shift": 0.2, "PBE0-D3(BJ) zero-point energy": 6.6, "heating to 298 K": -3.8}, "PBE0-D3(BJ)_entropy_at_298_K_J_per_mol_K": 38, "ωB97M-V_Gibbs_energy_at_1_bar_kJ_per_mol": {"298 K": -61, "500 K": -69, "700 K": -77}, "D3(BJ)_dispersion's_part_of_PBE0's_value_kJ_per_mol": 22.3}, "barrier": {"path": "One step, in the reactant's spin, in which one molecule of the co-reactant binds to the centre, and passes a hydrogen to the leaving ligand's donor atom. No other mechanism was searched, and one may be faster. Any complex of the two reactants isn't calculated here. Where a Lewis acid meets a base such as NH3 or H2O, the barrier from their complex can be higher by 100 kJ/mol or more.", "search": "It's the lowest found in 40 tries with the learned potential OrbMol-v2, refined in PBE0-D3(BJ). Only the potential's own saddle, which lies close by, was followed downhill to both sides.", "check_against_measurements": "This kind of step is unchecked, as the check had no such case. A check on 9 measured activation energies (of β-hydride elimination from alkyls of B, Al and Ga, and of the decay of SiH4, Si2H6 and GeH4) missed its marks, as only 5 gave a saddle in PBE0. With ωB97M-V added for such saddles, 9 of the same cases give one, and ωB97M-V is off by a mean of 10 kJ/mol (6.3%), and most on Si2H6, whose saddle lies under its products. Its changes between like molecules are 83% off, and too few are clear for a verdict.", "from_the_separate_reactants_to_the_saddle_without_tunnelling": {"enthalpy_at_298_K_kJ_per_mol": {"ωB97M-V": 152.0, "PBE0-D3(BJ)": 144.5, "r²SCAN-D4": 125.2, "ωB97M(2)": 154.5, "CCSD(T)": 158.5}, "agreement": "The 5 values agree on its sign. They span 33 kJ/mol, or 22% of ωB97M-V's.", "its_parts_kJ_per_mol": {"ωB97M-V electronic energy": 159.1, "spin–orbit shift": 0.3, "PBE0-D3(BJ) zero-point energy": -1.0, "heating to 298 K": -6.3}, "PBE0-D3(BJ)_entropy_at_298_K_J_per_mol_K": -161, "ωB97M-V_Gibbs_energy_at_1_bar_kJ_per_mol": {"298 K": 200, "500 K": 232, "700 K": 263}, "D3(BJ)_dispersion's_part_of_PBE0's_value_kJ_per_mol": -11.8}, "saddle_in_PBE0-D3(BJ)": {"imaginary_wavenumber_cm⁻¹": 1440, "breaking": [{"bond": "O–H", "length_Å": 1.221, "order": 0.39}, {"bond": "Sn–C", "length_Å": 2.604, "order": 0.29}], "forming": [{"bond": "C–H", "length_Å": 1.42, "order": 0.38}, {"bond": "Sn–O", "length_Å": 2.215, "order": 0.34}], "moving_hydrogen's_intrinsic_charge_e": 0.28, "centre's_intrinsic_charge_e": 1.49, "atoms_Å": "Sn 0.000 0.000 0.000; C -2.348 0.302 2.073; C -2.274 -0.776 1.004; C -3.694 -0.959 0.434; C -1.824 -2.107 1.589; H -2.612 1.278 1.658; H -3.119 0.041 2.809; H -1.409 0.411 2.614; H -3.734 -1.737 -0.330; H -4.367 -1.246 1.251; H -4.079 -0.034 -0.003; H -2.554 -2.463 2.328; H -0.864 -2.032 2.101; H -1.738 -2.878 0.819; C 0.976 -2.183 -1.944; N 1.307 -1.199 -0.948; C 2.694 -1.244 -0.564; H 1.583 -2.040 -2.850; H -0.071 -2.112 -2.229; H 1.172 -3.204 -1.584; H 2.919 -0.483 0.184; H 3.340 -1.063 -1.435; H 2.981 -2.221 -0.147; C 0.955 1.320 2.596; N 0.992 0.144 1.770; C 1.511 -1.006 2.455; H 0.482 2.146 2.065; H 1.972 1.630 2.876; H 0.402 1.158 3.536; H 2.548 -0.835 2.782; H 1.515 -1.882 1.806; H 0.930 -1.256 3.357; C -1.211 2.544 -1.139; N -0.116 1.992 -0.392; C 1.142 2.636 -0.694; H -2.164 2.121 -0.811; H -1.130 2.404 -2.232; H -1.271 3.627 -0.969; H 1.082 3.709 -0.467; H 1.944 2.218 -0.081; H 1.443 2.541 -1.749; O -1.531 -0.533 -1.509; H -1.960 -0.571 -0.366; H -1.868 0.186 -2.048"}}, "rates": {"method": "Transition-state theory for this one path, with no tunnelling or recrossing, for a free precursor molecule in 100 Pa of the co-reactant. It's capped where the step or its reverse would outrun the collisions of hard spheres 5 Å across. Where the two bind by over about 90 kJ/mol, most of the precursor can be held as their complex, and reacts more slowly than this. It's the forward rate alone, in the high-pressure limit, so a small molecule at a reactor's pressure can be far slower, and a surface far faster. The rates aren't checked against measurements, and an error of 10 kJ/mol changes one 8-fold at 300 °C. The methods share their entropies, whose error can be tenfold too, and isn't in the spread.", "200 °C": {"log10_of_the_rate_per_s": {"ωB97M-V": -15.1, "PBE0-D3(BJ)": -14.3, "r²SCAN-D4": -12.2, "ωB97M(2)": -15.4, "CCSD(T)": -15.8}, "spread_across_methods_in_powers_of_ten": 3.7, "in_ωB97M-V": {"set_by": "the saddle", "ΔH_kJ_per_mol": 152, "log10_of_the_prefactor_of_exp(−ΔH/RT)_per_s": 1.7}}, "300 °C": {"log10_of_the_rate_per_s": {"ωB97M-V": -12.1, "PBE0-D3(BJ)": -11.4, "r²SCAN-D4": -9.6, "ωB97M(2)": -12.3, "CCSD(T)": -12.7}, "spread_across_methods_in_powers_of_ten": 3.0, "in_ωB97M-V": {"set_by": "the saddle", "ΔH_kJ_per_mol": 153, "log10_of_the_prefactor_of_exp(−ΔH/RT)_per_s": 1.8}}, "400 °C": {"log10_of_the_rate_per_s": {"ωB97M-V": -9.9, "PBE0-D3(BJ)": -9.3, "r²SCAN-D4": -7.8, "ωB97M(2)": -10.1, "CCSD(T)": -10.4}, "spread_across_methods_in_powers_of_ten": 2.6, "in_ωB97M-V": {"set_by": "the saddle", "ΔH_kJ_per_mol": 154, "log10_of_the_prefactor_of_exp(−ΔH/RT)_per_s": 2.0}}}, "species": [{"species": "Sn(tBu)(NMe2)3", "name": "(tert-butyl)tris(dimethylamido)tin", "formula": "C10H27N3Sn", "spin": "singlet", "starts_relaxed": {"by the learned potential": 32, "by DFT, until clearly higher": 2}, "in_PBE0-D3(BJ)": {"bonds_to_the_centre": [{"ligand": "tBu", "count": 1, "distances_Å": {"Sn–C": 2.178}, "bond_order": 0.78, "relaxed_force_constant_N_per_m": 182, "ligand's_intrinsic_charge_e": -0.2}, {"ligand": "NMe2", "count": 2, "distances_Å": {"Sn–N": 2.035}, "bond_order": 0.77, "relaxed_force_constant_N_per_m": 243, "ligand's_intrinsic_charge_e": -0.38}, {"ligand": "NMe2", "count": 1, "distances_Å": {"Sn–N": 2.024}, "bond_order": 0.79, "relaxed_force_constant_N_per_m": 266, "ligand's_intrinsic_charge_e": -0.39}], "angles_degrees": {"C–Sn–N": [113, 114], "N–Sn–N": [100, 116]}, "centre's_charge_e": {"intrinsic": 1.35, "Bader": 1.98}, "dipole_moment_D": 1.41, "highest_filled_level_eV": -5.6, "orbital_gap_eV": 5.29, "zero_point_energy_kJ_per_mol": 959.7, "entropy_at_298_K_J_per_mol_K": 632, "strongest_harmonic_infrared_bands_[cm⁻¹,km/mol]": [[989, 299], [2941, 470], [2954, 244], [3000, 269], [3011, 161]], "atoms_Å": "Sn 0.000 0.000 0.000; C -2.534 0.317 1.558; C -1.971 -0.716 0.589; C -2.930 -0.913 -0.576; C -1.752 -2.038 1.314; H -2.691 1.288 1.083; H -3.503 -0.026 1.942; H -1.877 0.470 2.418; H -2.570 -1.653 -1.293; H -3.895 -1.272 -0.195; H -3.123 0.013 -1.121; H -2.710 -2.415 1.694; H -1.080 -1.928 2.169; H -1.333 -2.805 0.658; C 0.398 -2.195 -2.071; N 1.044 -1.366 -1.088; C 2.398 -1.033 -1.457; H 0.301 -1.717 -3.060; H -0.603 -2.484 -1.743; H 0.967 -3.123 -2.220; H 2.864 -0.418 -0.684; H 2.468 -0.487 -2.412; H 3.001 -1.945 -1.562; C 1.147 1.386 2.424; N 1.281 0.255 1.546; C 1.906 -0.880 2.170; H 0.654 2.214 1.910; H 2.133 1.740 2.757; H 0.567 1.159 3.335; H 2.929 -0.634 2.491; H 1.970 -1.715 1.471; H 1.368 -1.229 3.068; C -1.109 2.354 -1.578; N -0.040 1.900 -0.729; C 1.222 2.517 -1.057; H -2.063 1.918 -1.275; H -0.958 2.119 -2.645; H -1.217 3.445 -1.505; H 1.155 3.607 -0.940; H 2.007 2.160 -0.387; H 1.545 2.322 -2.092"}}, {"species": "H2O", "name": "water", "formula": "H2O", "smiles": "O", "spin": "singlet"}, {"species": "Sn(NMe2)3(OH)", "name": "tris(dimethylamido)(hydroxo)tin", "formula": "C6H19N3OSn", "spin": "singlet", "starts_relaxed": {"by the learned potential": 32, "by DFT, until clearly higher": 2}, "in_PBE0-D3(BJ)": {"bonds_to_the_centre": [{"ligand": "NMe2", "count": 2, "distances_Å": {"Sn–N": 2.021}, "bond_order": 0.77, "relaxed_force_constant_N_per_m": 257, "ligand's_intrinsic_charge_e": -0.37}, {"ligand": "NMe2", "count": 1, "distances_Å": {"Sn–N": 2.004}, "bond_order": 0.81, "relaxed_force_constant_N_per_m": 276, "ligand's_intrinsic_charge_e": -0.36}, {"ligand": "OH", "count": 1, "distances_Å": {"Sn–O": 1.973}, "bond_order": 0.71, "relaxed_force_constant_N_per_m": 308, "ligand's_intrinsic_charge_e": -0.49}], "angles_degrees": {"N–Sn–N": [104, 106, 123], "N–Sn–O": [101, 105, 119]}, "centre's_charge_e": {"intrinsic": 1.57, "Bader": 2.24}, "dipole_moment_D": 1.36, "highest_filled_level_eV": -5.89, "orbital_gap_eV": 5.29, "zero_point_energy_kJ_per_mol": 677.6, "entropy_at_298_K_J_per_mol_K": 566, "strongest_harmonic_infrared_bands_[cm⁻¹,km/mol]": [[608, 97], [990, 312], [1235, 134], [2960, 566], [3011, 309]], "atoms_Å": "Sn 0.000 0.000 0.000; C -2.037 1.574 1.538; N -1.412 1.424 0.247; C -2.308 1.713 -0.847; H -2.934 0.946 1.658; H -2.350 2.616 1.691; H -1.339 1.318 2.337; H -3.214 1.087 -0.839; H -1.807 1.567 -1.806; H -2.638 2.759 -0.802; C -1.304 -2.388 -1.212; N -0.427 -1.959 -0.150; C -0.553 -2.752 1.050; H -1.164 -1.772 -2.103; H -1.077 -3.425 -1.492; H -2.371 -2.352 -0.939; H -0.281 -3.795 0.840; H -1.576 -2.759 1.457; H 0.119 -2.383 1.825; C 1.757 -0.448 -2.391; N 0.883 0.490 -1.732; C 1.168 1.866 -2.050; H 1.520 -1.470 -2.093; H 1.641 -0.379 -3.481; H 2.819 -0.268 -2.164; H 0.499 2.536 -1.507; H 2.204 2.151 -1.807; H 1.026 2.051 -3.123; O 1.073 0.042 1.655; H 1.425 0.911 1.849"}}, {"species": "isobutane", "name": "isobutane", "formula": "C4H10", "smiles": "CC(C)C", "spin": "singlet"}], "run_times": ["search over shapes, conformers and spins, with the learned potential OrbMol-v2, 4 runs (3 to 41 atoms): 13 to 454 s each on 4 vCPUs (AMD EPYC).", "PBE0-D3(BJ) relaxations and vibrations, in the DFT code, 2 runs (30 to 41 atoms): 232 to 694 s each on 16 vCPUs (AMD EPYC).", "single points in four functionals, with PBE0's charges and bond orders, in the DFT code, 3 runs (30 to 44 atoms): 121 to 322 s each on 16 vCPUs (AMD EPYC).", "PBE0-D3(BJ) relaxations and vibrations, in the DFT code, 2 runs (3 to 14 atoms): 7 to 44 s each on 4 vCPUs (AMD EPYC).", "single points in four functionals, with PBE0's charges and bond orders, in the DFT code, 2 runs (3 to 14 atoms): 13 to 52 s each on 4 vCPUs (AMD EPYC).", "PBE0 single points without and with spin–orbit coupling, in the DFT code, 2 runs (41 to 44 atoms): 34 to 35 s each on 16 vCPUs (AMD EPYC).", "CCSD(T) in a triple-zeta basis, and MP2 in a quadruple-zeta one, in the DFT code, 3 runs (30 to 44 atoms): 56 to 187 s each on one H200.", "PBE0 single points without and with spin–orbit coupling, in the DFT code, 2 runs (3 to 14 atoms): 3 to 10 s each on 4 vCPUs (AMD EPYC).", "CCSD(T) in a triple-zeta basis, and MP2 in a quadruple-zeta one, in the DFT code (3 atoms): 3 s on 4 vCPUs (AMD EPYC).", "PBE0 single points without and with spin–orbit coupling, in the DFT code (30 atoms): 14 s on 8 vCPUs (AMD EPYC).", "CCSD(T) in a triple-zeta basis, and MP2 in a quadruple-zeta one, in the DFT code (14 atoms): 26 s on 16 vCPUs (AMD EPYC).", "search for the saddle point, with the learned potential OrbMol-v2 (44 atoms): 2,602 s on 4 vCPUs (AMD EPYC).", "PBE0-D3(BJ) saddle search and vibrations, in the DFT code (44 atoms): 835 s on 16 vCPUs (Intel Xeon)."]}